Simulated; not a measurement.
{"title": "CHF₃ breaking its C–F bond, on bare TiC(100)", "sort": "an etchant's dissociation", "process": "chemical etching, by neutral molecules or atoms in a vacuum, with no ions, light or solvent", "equation": "the surface + CHF₃(g) → CHF₂ (on 2 Ti) + F (on 1 Ti)", "notation": "A star marks an atom that is bound to the rest of the solid, a dot a dangling bond, and (g) one molecule or atom in the gas.", "surface": "bare TiC(100).", "molecules": ["CHF₃, trifluoromethane"], "series": [{"series": "A molecule breaks one of its bonds on a bare surface (the surface: bare TiC(100))", "what_changes": "the etchant", "here": "CHF₃"}, {"series": "A molecule breaks one of its bonds on a bare surface (the etchant: CHF₃)", "what_changes": "the surface and its site", "here": "bare TiC(100)"}], "method": {"slab": "The slab was cut from the bulk crystal, with 4 atomic layers. The lowest 2 are held at the bulk's places. For this record DFT relaxed all but the 52 held atoms of the slab's 104 (Ti₅₂C₅₂), in a periodic cell of 11.02 by 11.02 Å at 90° (1.21 nm²) that is 22.5 Å high.", "dft": "Plane-wave PAW DFT, with a cutoff of 570 eV (around which the plane waves fade out), a 3×3 mesh of k-points centred on Γ, Gaussian smearing of 0.2 eV and a dipole correction. Each gas is one molecule in a box, at the same cutoff. Structures were converged on r²SCAN+rVV10's own forces, to 0.03 eV/Å unless a doubt says otherwise, by our optimiser, in which a learned potential only chooses the next point. Each energy is then a single point with a search for lower electronic states, magnetic ones included. The values in rev-vdW-DF2 and RPBE are such single points on r²SCAN+rVV10's structures, and not those methods' own minima or saddles. RPBE has no dispersion term, so can put a state that dispersion binds, as it does a large adsorbed molecule, far too high.", "search": "Paths were searched with the potential PET-MAD (PET-MAD-S 1.6, learned from r²SCAN without spin), with D3(BJ) added. From 3 choices of reacting atoms it relaxed 96 poses with the bonds half made, tried to climb from 17 of them to saddles, and drove the bonds from 10 other starts, and found 25 paths, repeats included. The choices were of these sorts: with only F drawn to Ti; with F drawn to Ti and C to C; with F drawn to Ti and C to Ti. 7 of the lowest paths were then tried in DFT. The record gives one that runs downhill from the gas if there is one, and otherwise the lowest, preferring those without side reactions. Each saddle has a negative curvature in DFT, and was followed down on both sides. A lower path, or another reaction altogether, may exist. Any barrier between the gas and the path's start wasn't searched for in DFT. Beside those counts, a second search from 39 new starts, with another learned potential, offered DFT one further path. The lowest product was sought from poses of the whole gas, and then by 409 relaxations in another learned potential, with the fragments set down at random sites or as in like cases' products. DFT relaxed 3 of the forms that those searches gave. The times that are listed leave out those searches' runs on the potentials.", "zero_point_terms": "They are harmonic, from the vibrations of 15 atoms at and around the reacting bonds, with all the others held.", "warnings": "The optimiser's points go through the program's interface for dynamics, which can warn of a trajectory's energy whenever the search jumps to an unrelated structure. A real change of electronic state at a given structure shows against its single point, and is then listed as a doubt."}, "known_errors": ["This sort of step hasn't been checked against measurements. Where 17 saddles from the same search were set against experiments, mostly for small molecules on silicon and metals, r²SCAN+rVV10's energy from the gas was off by 0.38 eV on average (70% of their mean size), and too low in 16. In a related check of 14 measured bonds of H, O, Cl and I atoms to metals, r²SCAN+rVV10 overbound by a mean 12% (28% in the four with a halogen), where RPBE erred by 5%.", "In a random 44 steps with a whole barrier, a harder search from another seed moved that by a mean 0.04 eV (3%), and lowered no highest saddle by over 0.05 eV, but in two it found only a barrier 0.3 or 0.5 eV (5 or 48%) higher. Of eight with a partial or stray path, it lowered one by 1.05 eV (75% of those barriers' mean). Of 11 with no barrier, it gave a saddle in one. ", "Energies are electronic ones, extrapolated to no smearing, with no zero-point, thermal or entropy terms and no spin–orbit coupling. They hold for this slab and coverage, and the slab's size wasn't varied for this case."], "reacting_bonds": {"mechanism_searched": "One C–F bond parts. The halves were drawn towards open atoms of the surface, but are free to end anywhere, or to part further.", "site_and_mechanism": "with F drawn to Ti and C to Ti", "bonds_to_break": ["F107–C105"], "pairs_that_the_search_drew_together": ["Ti79–F107", "Ti80–C105"]}, "outcome": "One saddle was found on the path. The lowest product found with no other bond of the gas parted is CHF₂ (on 1 C and 2 Ti) + F (on 1 Ti).", "values": [{"quantity": "barrier", "definition": "The energy of the saddle less that of the path's start.", "eV": {"r²SCAN+rVV10": 1.64, "rev-vdW-DF2": 1.54, "RPBE": 1.61}, "agreement": "The slab's 2 methods with dispersion span 0.10 eV, or 6% of r²SCAN+rVV10's value.", "zero_point_term_to_add_eV": {"r²SCAN+rVV10": -0.14}}, {"quantity": "saddle's energy from the gas", "definition": "The energy of the saddle less that of the reactants apart. It's negative where the saddle lies below the gas's level.", "eV": {"r²SCAN+rVV10": 1.28, "rev-vdW-DF2": 1.29, "RPBE": 1.81}, "agreement": "The slab's 2 methods with dispersion agree on the sign, and span 0.01 eV, or 1% of r²SCAN+rVV10's value. RPBE, without dispersion, has the same sign as r²SCAN+rVV10.", "zero_point_term_to_add_eV": {"r²SCAN+rVV10": -0.12}}, {"quantity": "reverse barrier", "definition": "The energy of the saddle less that of the path's end.", "eV": {"r²SCAN+rVV10": 0.59, "rev-vdW-DF2": 0.59, "RPBE": 0.38}, "agreement": "The slab's 2 methods with dispersion span 0.00 eV, or 0% of r²SCAN+rVV10's value.", "zero_point_term_to_add_eV": {"r²SCAN+rVV10": -0.03}}, {"quantity": "largest rise", "definition": "Each method's own largest rise from one state to a later one, between the reactants and the products, among the states that it calculated. In r²SCAN+rVV10 it's from the path's start to the saddle.", "eV": {"r²SCAN+rVV10": 1.64, "rev-vdW-DF2": 1.54, "RPBE": 1.81}, "agreement": "The slab's 2 methods with dispersion span 0.10 eV, or 6% of r²SCAN+rVV10's value.", "zero_point_term_to_add_eV": {"r²SCAN+rVV10": -0.14}}, {"quantity": "adsorption energy", "definition": "The energy of the path's start less that of the reactants apart. It's negative where the gas binds, before it reacts. Only places near the reacting sites were searched.", "eV": {"r²SCAN+rVV10": -0.36, "rev-vdW-DF2": -0.25, "RPBE": 0.2}, "agreement": "The slab's 2 methods with dispersion agree on the sign, and span 0.11 eV, or 31% of r²SCAN+rVV10's value. RPBE, without dispersion, has the opposite sign to r²SCAN+rVV10.", "zero_point_term_to_add_eV": {"r²SCAN+rVV10": 0.02}}, {"quantity": "reaction energy", "definition": "The energy of the path's end less that of the reactants apart. It's negative where the step releases energy. The product is the minimum in which this path ends, and may not be the lowest.", "eV": {"r²SCAN+rVV10": 0.69, "rev-vdW-DF2": 0.7, "RPBE": 1.44}, "agreement": "The slab's 2 methods with dispersion agree on the sign, and span 0.01 eV, or 1% of r²SCAN+rVV10's value. RPBE, without dispersion, has the same sign as r²SCAN+rVV10.", "zero_point_term_to_add_eV": {"r²SCAN+rVV10": -0.09}}, {"quantity": "reaction energy to the lowest product found", "definition": "The energy of the same bond's splitting, to the lowest product found, which DFT met as it tried other paths and adsorbed forms, and relaxed again. No path to that product was calculated. This case's series take this value. In it C105 is bonded to H106, F108, C92, F109 and Ti84; F107 is bonded to Ti79.", "eV": {"r²SCAN+rVV10": -1.52, "rev-vdW-DF2": -1.3, "RPBE": -0.36}, "agreement": "The slab's 2 methods with dispersion agree on the sign, and span 0.22 eV, or 14% of r²SCAN+rVV10's value. RPBE, without dispersion, has the same sign as r²SCAN+rVV10."}], "rate_constants": {"about": "log₁₀ of rates in s⁻¹ over one saddle at one site, by harmonic transition-state theory. Each takes its method's energies, and r²SCAN+rVV10's quantum vibrations of the atoms that the zero-point terms cover, with those under 50 cm⁻¹ raised to that. The spread is that of the methods with dispersion. It isn't the whole error, since tunnelling, other paths, anharmonic motion and the other atoms' entropy are left out. None is given where a barrier is too low for the theory, or from a molecule that the method binds by under 3kT. They haven't been checked against measurements, and aren't rates of growth or etching.", "tables": [{"of": "From the gas over the saddle. It's for a free site and an ideal gas at 1 Torr, and holds while adsorbed molecules mostly desorb again. None is given where they would mostly fill the site.", "rates": [{"celsius": 25, "log10_per_second": {"r²SCAN+rVV10": -17.9, "rev-vdW-DF2": -18.1, "RPBE": -26.9}, "spread_in_decades": 0.2}, {"celsius": 250, "log10_per_second": {"r²SCAN+rVV10": -8.8, "rev-vdW-DF2": -8.9, "RPBE": -13.9}, "spread_in_decades": 0.1}, {"celsius": 600, "log10_per_second": {"r²SCAN+rVV10": -3.6, "rev-vdW-DF2": -3.7, "RPBE": -6.7}, "spread_in_decades": 0.1}]}, {"of": "From the path's start over the saddle. The molecule can desorb instead, so this doesn't rank gases by how readily they react.", "rates": [{"celsius": 25, "log10_per_second": {"r²SCAN+rVV10": -12.5, "rev-vdW-DF2": -10.9, "RPBE": null}, "spread_in_decades": 1.6}, {"celsius": 250, "log10_per_second": {"r²SCAN+rVV10": -1.2, "rev-vdW-DF2": -0.3, "RPBE": null}, "spread_in_decades": 0.9}, {"celsius": 600, "log10_per_second": {"r²SCAN+rVV10": 4.9, "rev-vdW-DF2": 5.5, "RPBE": null}, "spread_in_decades": 0.6}]}, {"of": "Backwards from the path's end over the saddle.", "rates": [{"celsius": 25, "log10_per_second": {"r²SCAN+rVV10": 3.9, "rev-vdW-DF2": 4.0, "RPBE": 7.6}, "spread_in_decades": 0.1}, {"celsius": 250, "log10_per_second": {"r²SCAN+rVV10": 8.3, "rev-vdW-DF2": 8.3, "RPBE": 10.4}, "spread_in_decades": 0.0}, {"celsius": 600, "log10_per_second": {"r²SCAN+rVV10": 10.6, "rev-vdW-DF2": 10.6, "RPBE": 11.9}, "spread_in_decades": 0.0}]}]}, "notes": ["DFT's first search ran out of steps or time with its best path's top at +1.28 eV from the reactants apart in r²SCAN+rVV10. It then tried the proposed paths whose lower saddles it had converged but not followed. That gave a path whose saddles and end reach +1.28 eV, and whose end, which may be no minimum or may have reacted further, lies at +0.63 eV. It was less sound or not clearly better, so this record gives the first. The first's end lies at +0.69 eV."], "states": {"about": "All of these are r²SCAN+rVV10's, unless a key names another method. An atom's number is its place in the cell, and a bonded neighbour is any atom within about 1.3 times the sum of the covalent radii, which at a saddle can be a mere contact. Energies count from the surface before the step, with any arriving gas far away. An imaginary wavenumber is from DFT's curvature along a direction that the optimiser's model gave, so its size is a lower limit. Stiff vibrations are the harmonic ones above 1300 cm⁻¹, of the atoms around the reacting bonds alone. Atoms' moments are Hirshfeld's. Where a molecule has no bound empty level, its LUMO is a state of its box. A d band's centre is taken from 10 eV below the Fermi level to 5 eV above. The dipole is the whole cell's, and is positive where its positive end is on top.", "in_order": [{"state": "the surface before the step", "is": "a minimum", "bonded_neighbours_Å": {"Ti79": "C66 2.08, C92 2.16, C102 2.16, C104 2.16, C101 2.16", "Ti80": "C67 2.08, C93 2.16, C92 2.16, C94 2.16, C102 2.16"}, "bader_charges_e": {"Ti79": 1.78, "Ti80": 1.78}, "work_function_eV": 4.5, "d_band_centres_from_the_fermi_level_eV": {"Ti79": 1.31, "Ti80": 1.31}, "dipole_e_Å": -0.26}, {"state": "the arriving gas", "is": "a molecule of CHF₃", "lengths_Å": {"F107–C105": 1.34}, "stiff_vibrations_per_cm": [1378, 1383, 3103], "bonded_neighbours_Å": {"C105": "H106 1.09, F108 1.34, F107 1.34, F109 1.34", "F107": "C105 1.34"}, "bader_charges_e": {"C105": 1.93, "F107": -0.67}, "homo_lumo_gap_eV": {"r²SCAN+rVV10": 9.86}}, {"state": "the path's start", "is": "a minimum", "energy_eV": -0.36, "lengths_Å": {"F107–C105": 1.35, "Ti79–F107": 2.72, "Ti80–C105": 3.56}, "stiff_vibrations_per_cm": [1344, 1380, 3131], "bonded_neighbours_Å": {"Ti79": "C66 2.09, C101 2.16, C104 2.16, C102 2.17, C92 2.17", "Ti80": "C67 2.09, C94 2.16, C93 2.16, C102 2.17, C92 2.17", "C105": "H106 1.09, F109 1.33, F108 1.35, F107 1.35", "F107": "C105 1.35"}, "bader_charges_e": {"Ti79": 1.79, "Ti80": 1.79, "C105": 1.89, "F107": -0.69, "sum over the atoms from the gas": -0.05}, "work_function_eV": 4.42, "dipole_e_Å": -0.2}, {"state": "the saddle", "is": "a saddle", "energy_eV": 1.28, "lengths_Å": {"F107–C105": 2.13, "Ti79–F107": 1.91, "Ti80–C105": 3.52}, "imaginary_wavenumber_per_cm": 294, "stiff_vibrations_per_cm": [1354, 3208], "bonded_neighbours_Å": {"Ti79": "F107 1.91, C101 2.18, C104 2.19, C102 2.20, C92 2.20, C66 2.33", "Ti80": "C67 2.09, C94 2.16, C93 2.16, C102 2.17, C92 2.17", "C105": "H106 1.08, F109 1.30, F108 1.32", "F107": "Ti79 1.91"}, "bader_charges_e": {"Ti79": 1.93, "Ti80": 1.79, "C105": 1.45, "F107": -0.69, "sum over the atoms from the gas": -0.44}, "moments_muB": {"cell": 0.6, "Ti79": 0.02, "Ti80": 0.0, "C105": 0.4, "F107": 0.03}, "work_function_eV": 4.44, "dipole_e_Å": -0.21}, {"state": "the path's end", "is": "a minimum", "energy_eV": 0.69, "lengths_Å": {"F107–C105": 3.75, "Ti79–F107": 1.8, "Ti80–C105": 2.98}, "stiff_vibrations_per_cm": [1310, 2983], "bonded_neighbours_Å": {"Ti79": "F107 1.80, C92 2.16, C104 2.20, C101 2.21, C102 2.22, C66 2.42", "Ti80": "C94 2.14, C102 2.17, C67 2.18, C93 2.20, C92 2.23, F108 2.17", "C105": "H106 1.10, F109 1.36, F108 1.48, Ti84 2.27", "F107": "Ti79 1.80"}, "bader_charges_e": {"Ti79": 1.96, "Ti80": 1.86, "C105": 0.74, "F107": -0.67, "sum over the atoms from the gas": -1.24}, "work_function_eV": 5.34, "dipole_e_Å": -0.78, "other_bonds_since_the_reactants": "Ti80–F108 and Ti84–C105 formed"}]}, "structures": {"about": "Positions in Å of the reacting groups and the atoms that hold them, with the vacuum along +z. The minima and saddles are r²SCAN+rVV10's. The slab is periodic in its plane, so two bonded atoms may be printed a cell apart.", "the path's start": "C66 9.32 8.47 10.32; C67 11.02 11.02 10.32; Ti79 9.32 8.47 12.42; Ti80 11.01 11.02 12.42; Ti84 13.56 9.32 12.39; C92 11.45 8.89 12.50; C93 13.14 11.44 12.51; C94 10.59 13.14 12.50; C101 7.20 8.05 12.50; C102 8.89 10.60 12.49; C104 9.75 6.35 12.51; C105 10.67 9.41 15.58; H106 11.53 8.83 15.26; F107 9.53 8.86 15.10; F108 10.75 10.67 15.10; F109 10.56 9.48 16.90", "the saddle": "C66 9.32 8.47 10.31; C67 11.01 11.01 10.33; Ti79 9.32 8.47 12.63; Ti80 11.02 11.02 12.41; Ti84 13.56 9.32 12.39; C92 11.47 8.90 12.50; C93 13.14 11.44 12.50; C94 10.59 13.14 12.50; C101 7.18 8.04 12.50; C102 8.89 10.62 12.49; C104 9.75 6.33 12.50; C105 10.82 9.60 15.63; H106 11.67 8.97 15.43; F107 9.33 8.53 14.54; F108 10.78 10.78 15.06; F109 10.28 9.61 16.81", "the path's end": "C66 9.31 8.47 10.29; C67 11.01 11.01 10.34; Ti79 9.32 8.46 12.71; Ti80 11.02 11.03 12.51; Ti84 13.54 9.32 12.53; C92 11.43 8.84 12.44; C93 13.16 11.50 12.45; C94 10.59 13.13 12.50; C101 7.16 8.04 12.49; C102 8.89 10.63 12.50; C104 9.74 6.31 12.49; C105 12.78 9.84 14.60; H106 13.42 10.47 15.23; F107 9.29 8.47 14.51; F108 11.53 10.63 14.58; F109 12.45 8.74 15.33"}, "run_times": ["search for the step's paths with the learned potential PET-MAD and D3(BJ) (109 atoms): 1,990 s on 16 vCPUs (AMD EPYC).", "starts for a second search with the learned potential PET-MAD and D3(BJ) (109 atoms): 252 s on 8 vCPUs (AMD EPYC).", "searches for saddles and their ends with a learned potential, and not DFT (109 atoms): 173 s on one shared H100.", "single points on a second search's paths with the learned potential PET-MAD and D3(BJ) (109 atoms): 39 s on 4 vCPUs (AMD EPYC).", "r²SCAN+rVV10 relaxation, with the learned potential PET-MAD choosing the steps, 8 runs (104 to 109 atoms): 170 to 503 s each on 16 vCPUs (AMD EPYC, AMD EPYC 9755, Intel Xeon).", "r²SCAN+rVV10 single point, with a search for lower electronic states, 14 runs (104 to 109 atoms): 530 to 1,789 s each on 16 vCPUs (AMD EPYC, AMD EPYC 9755, Intel Xeon, Intel Xeon 6975P-C).", "r²SCAN+rVV10 relaxation of a molecule in the DFT code, with the learned potential PET-MAD choosing the steps (5 atoms): 20 s on 8 vCPUs (AMD EPYC).", "r²SCAN+rVV10 single point of a molecule in the DFT code, with a search for lower electronic states (5 atoms): 22 s on 8 vCPUs (AMD EPYC).", "r²SCAN+rVV10 search for saddles and their ends in the DFT code, with the learned potential PET-MAD choosing the steps, 2 runs (109 atoms): 2,812 to 4,311 s each on 16 vCPUs (AMD EPYC, Intel Xeon).", "r²SCAN+rVV10 search for saddles and their ends in the DFT code, with the learned potential PET-MAD choosing the steps, 2 runs (109 atoms): 47,487 to 54,272 s each on 32 vCPUs (AMD EPYC, Intel Xeon 6975P-C).", "r²SCAN+rVV10 single point, with a search for lower electronic states, 7 runs (109 atoms): 276 to 763 s each on 32 vCPUs (AMD EPYC, AMD EPYC 9755, Intel Xeon, Intel Xeon 6975P-C).", "rev-vdW-DF2 single point, with a search for lower electronic states, 2 runs (104 to 109 atoms): 321 to 845 s each on 16 vCPUs (AMD EPYC, Intel Xeon).", "RPBE single point, with a search for lower electronic states, 2 runs (104 to 109 atoms): 304 to 387 s each on 16 vCPUs (AMD EPYC).", "rev-vdW-DF2 single point of a molecule in the DFT code, with a search for lower electronic states (5 atoms): 11 s on 8 vCPUs (AMD EPYC).", "RPBE single point of a molecule in the DFT code, with a search for lower electronic states (5 atoms): 7 s on 8 vCPUs (AMD EPYC).", "rev-vdW-DF2 single points on 3 structures in the DFT code, with a search for lower electronic states, 2 runs (109 atoms): 837 to 1,233 s each on 32 vCPUs (AMD EPYC 9755, Intel Xeon).", "RPBE single points on 3 structures in the DFT code, with a search for lower electronic states, 2 runs (109 atoms): 572 to 810 s each on 32 vCPUs (AMD EPYC, Intel Xeon 6975P-C).", "r²SCAN+rVV10 force constants by finite differences in the DFT code, 6 runs (104 to 109 atoms): 1,502 to 8,166 s each on 16 vCPUs (AMD EPYC, AMD EPYC 9755, Intel Xeon).", "r²SCAN+rVV10 force constants by finite differences in the DFT code (5 atoms): 59 s on 8 vCPUs (AMD EPYC).", "r²SCAN+rVV10 force constants by finite differences in the DFT code, 2 runs (109 atoms): 5,405 to 5,808 s each on 32 vCPUs (Intel Xeon 6975P-C)."]}